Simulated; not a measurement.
{"formula": "K2SmPuTe4", "space_group": "P2/m", "property": "magnetic ground state among collinear orders", "method": {"name": "r²SCAN+rVV10", "program": "our DFT code", "known_error": "On compounds of Ce, Yb and the actinides in our tests, it told rightly whether a magnet has a net moment or is an antiferromagnet in 29 of 41, and gave moments to 30 of 43 that have no magnetic order."}, "notes": ["The moments are spins alone, and a site's is that within a sphere whose radius is about 0.4 of its atom's shortest bond.", "The values with spin–orbit coupling rest on a further run, with no atom moved and the spins started along c. All the others leave it out. That run, and the one without it on the same k-points, are VASP's in r²SCAN, since our DFT code can't add it with our PAW files that hold 4f electrons in the core. VASP's hold them there too. A small change in an actinide's spin doesn't show that the coupling matters little.", "Sm is calculated as trivalent, with its 4f electrons held in the core, so their moment and levels are left out. Its PAW file is pslibrary's, regenerated with an added f projector that was set by agreement with VASP.", "Sm's empty 4f level may really lie below the conduction band, and narrow the gap.", "A partly filled 5f shell has several states in r²SCAN, and a calculation can end in one that is up to 0.1 eV per atom above the lowest, with another gap and another ranking of the magnetic orders.", "The moments on plutonium are the spins alone, without the orbital moment, which opposes the spin and is usually as large or larger. The real moments on plutonium, and their order, may be quite different, or they may vanish. With five 5f electrons plutonium's real moment is about 1 μB at most, and with six it is zero, so a larger spin here doesn't mean a larger real moment.", "With moments on an open 5f shell, the gap in r²SCAN+rVV10 was typically one to two thirds of HSE06's in our tests, both without spin–orbit coupling, which may narrow them.", "The ground state's values with spin–orbit coupling are our DFT code's without it, plus the changes that VASP finds in r²SCAN, since our DFT code can't add it with our PAW files that hold 4f electrons in the core."], "caution": "Some of these results are doubtful; see the notes after them.", "structure": {"cell": {"a": 7.92, "b": 4.547, "c": 8.484, "beta": 108.04}, "sites": [["K", "1a", 0, 0, 0], ["K", "1e", 0.5, 0.5, 0], ["Sm", "1f", 0, 0.5, 0.5], ["Pu", "1g", 0.5, 0, 0.5], ["Te", "2m", 0.237, 0, 0.7154], ["Te", "2n", 0.2604, 0.5, 0.2852]], "relaxed_in": "r²SCAN+rVV10", "starting_structure": "a calculated one from the Alexandria database"}, "values": {"magnetic_order_without_4f_moments": "antiferromagnetic", "kind_of_order_is_decided_in_this_method": true, "net_moment_without_4f_moments_μB_per_formula_unit": 0.0, "site_moments_without_4f_moments_μB": {"Pu": [4.97, -4.97]}, "with_spin_orbit": {"sizes_of_spin_moments_without_4f_moments_μB": {"Pu": 4.8}}, "without_it_on_the_same_k_points": {"sizes_of_spin_moments_without_4f_moments_μB": {"Pu": 4.94}}, "list_of_orders": [{"order": "spins opposed in none of the Pu–Pu pairs at 4.58 Å, all at 7.86 Å and none at 8.49 Å", "energy_meV_per_magnetic_atom": -0.6}, {"order": "spins opposed in none of the Pu–Pu pairs at 4.58 Å, all at 7.86 Å and all at 8.49 Å", "energy_meV_per_magnetic_atom": -0.2}, {"order": "spins opposed in none of the Pu–Pu pairs at 4.58 Å, none at 7.86 Å and all at 8.49 Å", "energy_meV_per_magnetic_atom": -0.2}, {"order": "parallel spins", "energy_meV_per_magnetic_atom": 0}, {"order": "the ground state's order (spins opposed in all of the Pu–Pu pairs at 4.58 Å, all at 7.86 Å and none at 8.49 Å)", "energy_meV_per_magnetic_atom": 0.5}]}, "ground_state": {"method": "r²SCAN+rVV10", "program": "our DFT code", "energy_above_hull_meV_per_atom": 0}, "notes_on_the_results": {"notes": ["By their coarse meshes of k-points, the list's energies can be several meV off.", "Spins are opposed in all of the Pu–Pu pairs at 4.55 Å. The spins form alternating (110) layers, 3.9 Å apart.", "This is the lowest state found from eight collinear starts. The list's distances and energies, per Pu, are from rougher runs with fewer k-points, on the structure relaxed from parallel spins. With the two compared states relaxed and with the full k-points, this state lies 3.1 meV per Pu below parallel spins. The order that is lowest in the list has no final run to set against this one, so the pattern of the opposed spins is in doubt. The list leaves out further states, from +0.6 up."]}}